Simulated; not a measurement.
{"formula": "Tl2OsBr4F2", "space_group": "C2/m", "property": "band gap", "method": {"name": "HSE06, without phonons or spin–orbit coupling", "program": "dft", "known_error": "In our one test on a magnet of a 4d or 5d metal HSE06's gap was about 2 eV wider than the measured one, and in 44 magnetic insulators of 3d metals it missed by 0.7 eV on average."}, "notes": ["Whether the gap is direct is judged in the zone of the magnetic cell, which is twice as large as the crystal's primitive cell and folds its bands.", "Spin–orbit coupling, which is left out, may change this gap.", "The remaining notes are on the crystal's structure and ground state.", "The magnetic orders were compared without spin–orbit coupling, which is strong on Os, and can change which is lowest.", "r²SCAN+rVV10 can choose the wrong magnetic order, or give one to a crystal that really has none."], "caution": "The crystal's structure or ground state is in some doubt; see the notes after the results.", "structure": {"cell": {"a": 11.273, "b": 7.244, "c": 5.671, "beta": 100.48}, "sites": [["Tl", "4i", 0.3341, 0, 0.6957], ["Os", "2a", 0, 0, 0], ["Br", "8j", 0.1004, 0.2465, 0.7997], ["F", "4i", 0.1347, 0, 0.2592]], "relaxed_in": "r²SCAN+rVV10", "starting_structure": "a calculated one from the Alexandria database"}, "values": {"band_gap_eV": 2.03, "gap_type": "indirect", "least_direct_gap_eV": 2.06, "band_gap_with_spin_orbit_eV": null}, "ground_state": {"method": "r²SCAN+rVV10", "program": "dft", "energy_above_hull_meV_per_atom": 23, "band_gap_eV": 1.01, "band_gap_with_spin_orbit_eV": 0.87, "magnetic_order": "antiferromagnetic"}, "notes_on_the_results": {"notes": ["HSE06 with spin–orbit coupling isn't set up here for magnets. The change that the coupling makes in r²SCAN+rVV10 would leave a gap of 1.89 eV, but what it does to this partly filled shell there needn't hold in HSE06.", "The remaining notes are on the crystal's structure and ground state.", "The crystal's relaxation moved far from the starting structure."]}, "run_times": {"this_property": ["HSE06 single point with band energies (18 atoms, 18 k-points, bands at 9 k-points, spin-polarised): 54 s on 16 vCPUs (Intel Xeon)."]}}